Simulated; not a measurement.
{"formula": "BaAgAs", "space_group": "P6_3/mmc", "property": "point defect", "of": {"defect": "Ag vacancy"}, "method": {"name": "HSE06 supercell at one k-point, with the atoms held where r²SCAN+rVV10 left them after a search in PBEsol, and corrected for its size", "program": "VASP 6.6.1, with our DFT code for the band gap and the permittivities, and pydefect 0.10.1 for the correction"}, "notes": ["A shallow level's depth isn't the hybrid's own, since the model takes its mass and permittivity from the study in r²SCAN."], "caution": "Some of these results are doubtful; see the notes after them.", "structure": {"cell": {"a": 4.607, "c": 8.91}, "sites": [["Ba", "2a", 0, 0, 0], ["Ag", "2c", "1/3", "2/3", 0.25], ["As", "2d", "1/3", "2/3", 0.75]], "relaxed_in": "r²SCAN+rVV10", "starting_structure": "a measured one from the Crystallography Open Database"}, "values": {"host_band_gap_eV": 0.69, "stable_charges": [0, -1], "transition_levels": [{"charges": "0/-1", "above_valence_band_eV": 0.0, "below_conduction_band_eV": 0.69, "kind": "shallow acceptor"}]}, "ground_state": {"method": "r²SCAN+rVV10", "program": "our DFT code", "energy_above_hull_meV_per_atom": 0, "magnetic_order": "none"}, "notes_on_the_results": {"notes": ["Charges from +1 to −1 were calculated, in a supercell of 48 atoms whose images lie 12.0 Å apart. There, at one mean-value k-point, away from Γ, VASP relaxed six defect structures with PBEsol, and then, with r²SCAN+rVV10, the best at each charge that the defect held. A relaxation stops, often at its first step in the second functional, once it is predicted to gain under 4 meV more in the first or 8 meV in the second, and that gain is counted. One that runs out of steps may have up to 50 meV left. The size correction (after Kumagai and Oba) uses a static permittivity of 20 to 22 by axis, from our DFT code's perturbation theory with r²SCAN. That functional gives this crystal a direct gap of only 0.41 eV, so the permittivity is a rough one, from a coarse k-mesh that avoids the points of high symmetry.", "VASP then ran HSE06 on two of the defect's structures and on the perfect cell, with the atoms held. Those are the states that were stable in r²SCAN or might become so, and the hybrid hasn't tested any other charge. The valence-band top is the perfect cell's highest level, moved by r²SCAN's step from its k-point to the true top, and the gap of 0.7 eV is HSE06's by our DFT code.", "As the Fermi level rises through the gap, the defect's charge goes from 0 to −1. (0/−1) is shallow: no deeper state of its hole was found, and a hydrogen-like model with a calculated band mass of 0.18 free-electron masses binds it by under 0.01 eV. No positive state was found to be stable in the gap.", "Counting from the valence-band top, the study from r²SCAN+rVV10's energies, in the same gap, has (0/−1) shallow, under 0.01 eV from the valence-band top by a hydrogen-like model.", "At a charge of −1, its 3 nearest As (at first 2.66 Å away) move about 0.05 Å outwards.", "In HSE06 some of the charge is in a band at a charge of 0, so that state is left out.", "These further numbers aren't settled. A state at a charge of 0 isn't counted, since some of the charge is in a band. If it is counted, then by HSE06's own states, at 0 and −1, (0/−1) lies 0.28 eV inside the valence band. The energy of so spread a hole depends on the cell. At its one k-point, the perfect crystal's highest filled level lies 0.51 eV below the valence-band top, and the hole gains up to 0.10 eV by exchange with itself.", "The remaining notes are on the crystal's structure and ground state.", "In r²SCAN+rVV10, a gap as narrow as this crystal's is often half the real one, or less."], "on_the_method": {"known_error": "This sort of defect wasn't checked systematically, but donors' levels deeper than 0.1 eV were 0.3 eV from measured ones on average, and anion vacancies' 0.5 eV."}}, "run_times": {"this_property": ["Our DFT code, r²SCAN single point, 2 runs (6 atoms): 6 s (75 k-points) and 8 s (320 k-points) on 4 vCPUs (AMD EPYC).", "Our DFT code, r²SCAN single point with band energies, 2 runs (6 atoms, 196 k-points): 8 s (bands at 3 k-points) and 19 s (bands at 76 k-points) on 4 vCPUs (AMD EPYC).", "Our DFT code, HSE06 single point (6 atoms, 108 k-points): 23 s on 16 vCPUs (Intel Xeon).", "Our DFT code, r²SCAN single point with band energies (6 atoms, 196 k-points, bands at 4 k-points): 10 s on 4 vCPUs (Intel Xeon).", "Our DFT code, r²SCAN DFPT permittivity and Born charges with their ground state (6 atoms, 75 k-points): 5.0 min on 4 vCPUs (Intel Xeon).", "Our DFT code, r²SCAN DFPT Γ-point phonons with their ground state (6 atoms, 75 k-points): 16 min on 4 vCPUs (Intel Xeon).", "pydefect, finite-size charge corrections, 6 runs: 2 to 3 s each on 4 vCPUs, summing to 13 s.", "Its runs, timed or not, include those on the perfect crystal, and the semilocal search for the defect's structures."]}}